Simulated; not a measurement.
{"formula": "BaSrBiSbO6", "space_group": "R3", "property": "Seebeck coefficient against doping and temperature", "of": {"carriers": "electrons"}, "method": {"name": "Boltzmann equation at a constant relaxation time, on HSE06's bands with spin–orbit coupling, as our own script fitted them to its levels and r²SCAN's", "program": "The DFT code and BoltzTraP2 26.3.1", "known_error": "In our only tests with gaps over 1 eV in r²SCAN, on three oxides and TiCoSb, whose gaps reach 2.2 eV, it fell short of all 14 measured coefficients, typically by a third."}, "notes": ["BoltzTraP2 interpolated the bands from 567 k-points that symmetry leaves distinct, and misses further points near the edges by about 1 meV.", "Each mass is that of one parabolic band with as many electrons and the same conductivity or Seebeck coefficient.", "The values without an axis are for grains of all orientations side by side.", "While one sign of carrier conducts, the coefficient depends on how the relaxation time changes with energy, and not on its length. The second set of values has scattering in proportion to the density of states, which in doped crystals missed measurements by more, nearly always falling short, and sometimes had the wrong sign.", "Doping only moves the Fermi level in the static crystal's bands, which is crude at 10²¹ per cm³. Phonon drag and polarons are left out, and whether the crystal can be so doped or so heated isn't calculated.", "The remaining notes are on the crystal's structure and ground state.", "With spin–orbit coupling a gap in r²SCAN is usually too narrow, so it needn't be nearer the real one than the gap without."], "structure": {"cell": {"a": 6.05, "c": 14.47}, "sites": [["Ba", "3a", 0, 0, 0], ["Sr", "3a", 0, 0, 0.4884], ["Bi", "3a", 0, 0, 0.7485], ["Sb", "3a", 0, 0, 0.2491], ["O", "9b", 0.0333, 0.5758, 0.9984], ["O", "9b", 0.1036, 0.3654, 0.8382]], "relaxed_in": "r²SCAN", "starting_structure": "a calculated one from the Materials Project"}, "values": {"net_doping_per_cm3": [1e+18, 1e+19, 1e+20, 1e+21], "seebeck_coefficient_microvolt_per_K": {"300 K": [-490, -294, -122, -48], "600 K": [-592, -395, -210, -87], "900 K": [-661, -463, -272, -117]}, "seebeck_coefficient_with_scattering_by_density_of_states_microvolt_per_K": {"300 K": [-440, -245, -79, -3], "600 K": [-522, -325, -137, -16], "900 K": [-577, -379, -187, -42]}, "seebeck_coefficient_by_axis_microvolt_per_K": {"a": {"300 K": [-490, -294, -122, -51], "600 K": [-594, -398, -213, -90], "900 K": [-664, -467, -276, -119]}, "c": {"300 K": [-489, -293, -122, -41], "600 K": [-588, -391, -206, -80], "900 K": [-654, -457, -265, -112]}}, "conductivity_over_relaxation_time_1e18_per_ohm_m_s": {"300 K": [0.059, 0.59, 5.7, 43], "600 K": [0.054, 0.54, 5.2, 40], "900 K": [0.048, 0.47, 4.6, 36]}, "conductivity_over_relaxation_time_by_axis_1e18_per_ohm_m_s": {"a": {"300 K": [0.057, 0.57, 5.6, 43], "600 K": [0.053, 0.53, 5.1, 41], "900 K": [0.047, 0.47, 4.6, 37]}, "c": {"300 K": [0.063, 0.63, 6.1, 41], "600 K": [0.057, 0.57, 5.5, 38], "900 K": [0.049, 0.48, 4.7, 35]}}, "fermi_level_above_the_conduction_band_bottom_eV": {"300 K": [-0.08, -0.02, 0.07, 0.27], "600 K": [-0.23, -0.1, 0.03, 0.25], "900 K": [-0.4, -0.22, -0.03, 0.22]}, "conductivity_mass_in_electron_masses": {"300 K": [0.48, 0.48, 0.49, 0.66], "600 K": [0.52, 0.52, 0.54, 0.71], "900 K": [0.59, 0.6, 0.61, 0.78]}, "seebeck_mass_in_electron_masses": {"300 K": [0.97, 0.97, 0.99, 1.6], "600 K": [1.1, 1.1, 1.1, 1.5], "900 K": [1.2, 1.2, 1.3, 1.5]}, "highest_power_factor_over_relaxation_time_1e10_W_per_m_K2_s": {"300 K": 10, "600 K": 31, "900 K": 52}, "doping_at_that_power_factor_per_cm3": {"300 K": 8e+20, "600 K": 7e+20, "900 K": 7e+20}, "seebeck_coefficient_at_that_power_factor_microvolt_per_K": {"300 K": -54, "600 K": -104, "900 K": -142}, "with_a_coefficient_of_at_least_100_microvolt_per_K": {"highest_power_factor_over_relaxation_time_1e10_W_per_m_K2_s": {"300 K": 8.5}, "doping_at_that_power_factor_per_cm3": {"300 K": 1e+20}, "seebeck_coefficient_at_that_power_factor_microvolt_per_K": {"300 K": -124}}, "gap_of_these_bands_eV": 2.81}, "ground_state": {"method": "r²SCAN", "program": "dft", "energy_above_hull_meV_per_atom": 21, "magnetic_order": "none"}, "notes_on_the_results": {"notes": ["The bands are r²SCAN's, corrected by a fit to HSE06's own levels at 51 k-points. Near the edges the fit misses a point that is left out of it by about 1 meV, on average.", "The bands have a gap of 2.81 eV, against a gap of 2.27 eV in r²SCAN with spin–orbit coupling.", "Within 0.3 eV of their bottom, the conduction bands have minima at the zone-boundary point k = (0.5, 0, 0.5) (3 valleys), at Γ (one valley, 0.17 eV higher) and at the zone-boundary point k = (0, 0, 1.5) (one valley, 0.19 eV higher). Here k is in the reciprocal axes of the conventional cell. Valleys with a barrier of under 15 meV between them count as one.", "The highest power factor is sought among the dopings of 10¹⁷ to 10²¹ per cm³ that give the coefficient the carriers' own sign, and leave the Fermi level within 0.5 eV of the gap. At 300 K its coefficient is under 100 μV/K in size, so the carriers' own conduction of heat would leave a poor thermoelectric.", "The remaining notes are on the crystal's structure and ground state.", "Without spin–orbit coupling, a wide gap in r²SCAN of an oxide of Bi is typically within about 10% of the measured edge of absorption."]}, "run_times": {"this_property": ["r²SCAN+SOC single point with band energies, 7 runs (10 atoms, 4×4×4 k-mesh): from 8 s (bands at 6 k-points) to 36 s (bands at 142 k-points) on 16 vCPUs, summing to 2.8 min.", "Gaussian-process model of a hybrid's correction to the bands, 3 runs: 2 s each on 4 vCPUs (Intel Xeon), summing to 6 s.", "HSE06+SOC single point with band energies, 2 runs (10 atoms, 3×3×3 k-mesh, light settings): 2.2 min (bands at 20 k-points) and 2.7 min (bands at 25 k-points) on 16 vCPUs (AMD EPYC).", "BoltzTraP2, band interpolation and Boltzmann transport (10 atoms, 4 bands, 567 irreducible k-points): 6 s on 4 vCPUs (Intel Xeon).", "BoltzTraP2, band interpolation and search for valleys (10 atoms, 4 bands, 567 irreducible k-points): 4 s on 4 vCPUs (Intel Xeon).", "Together these used 2.1 vCPU-hours."]}}